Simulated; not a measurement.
{"formula": "Ti3RuO8", "space_group": "Immm", "property": "Bader charges", "method": {"name": "r²SCAN, with Bader's analysis of the density", "program": "our DFT code", "known_error": "In our tests on over 100 crystals, our DFT code's and VASP's mean charges of an element differed by 0.01 e in the median, and by about 0.3 e at most, in perchlorates, where our DFT code's match a calculation with all the electrons."}, "notes": ["Sites are numbered by element in the order of the structure's list, and are given only where an element's atoms differ by 0.05 e or more.", "A Bader charge is not an oxidation state: in a salt it's usually smaller, and in an alloy it also counts how the atoms share the space.", "Our own script averages the atoms' charges, and gives any maximum of the density on a bond between two like atoms of a non-metal or metalloid to those atoms.", "Electrons between the atoms, as in an electride, count as an atom's unless the density has a maximum there.", "The remaining notes are on the crystal's structure and ground state.", "Without a U, r²SCAN can turn an insulating oxide or halide with moments into a metal.", "r²SCAN can give a metal moments that are too large, or that the real one lacks, and can choose the wrong order."], "caution": "The crystal's structure or ground state is in some doubt; see the notes after the results.", "values": {"mean_charges_e": {"Ti": 2.38, "Ru": 1.93, "O": -1.13}, "charges_of_unlike_sites_e": {"O1": -1.18, "O2": -1.12, "O3": -1.12}, "mean_basin_volumes_Å3": {"Ti": 6.8, "Ru": 10.7, "O": 11.8}}, "structure": {"cell": {"a": 5.95, "b": 6.478, "c": 6.536}, "sites": [["Ti", "2a", 0, 0, 0], ["Ti", "4f", 0.2461, 0.5, 0], ["Ru", "2b", 0, 0.5, 0.5], ["O", "4g", 0, 0.3064, 0], ["O", "4h", 0, 0.1983, 0.5], ["O", "8m", 0.2426, 0, 0.1994]], "relaxed_in": "r²SCAN", "starting_structure": "an ordered model of a disordered alloy, made by putting other elements into a structure from the Materials Project or the Crystallography Open Database and relaxing it with the learned potential PET-OMat"}, "ground_state": {"method": "r²SCAN", "program": "our DFT code", "energy_above_hull_meV_per_atom": 46, "magnetic_order": "antiferromagnetic"}, "notes_on_the_results": {"notes": ["The remaining notes are on the crystal's structure and ground state.", "The ground state leaves out spin–orbit coupling, which is strong on Ru, and can change or remove the moments, and with them the order and any gap."]}, "run_times": {"this_property": ["Our DFT code, r²SCAN single point with Bader charges (24 atoms, 360 k-points, spin-polarised): 29 s on 16 vCPUs (AMD EPYC)."]}}